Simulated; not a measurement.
{"formula": "Ca2CrNbO6", "space_group": "Fm-3m", "property": "relaxed structure and formation energy", "method": {"name": "r²SCAN+U (U = 1 eV on Cr)", "program": "dft", "known_error": "On oxides and halides with a U in our tests, it missed measured formation enthalpies by 0.03 eV per atom and volumes by 1% on average. Its competing phases and elements may have used any of our builds. Put on one zero, their energies agreed within 0.13 meV per atom in nine of ten, but about one magnetic run in fifty ended in another state."}, "notes": ["A learned potential took the relaxation's first steps, and DFT finished it. No distortion of lower symmetry was looked for, except any that an order of spins or orbitals brings, so the crystal may be unstable against one.", "The hull is built from a list of measured and predicted phases of these elements, in the same method. Most of those were relaxed by a learned potential and then loosely by DFT, which in a few left the potential's cell as it was.", "The energies of the metals with a U, and of O₂, F₂ and Cl₂, each have a shift that is fitted to measured formation enthalpies.", "The formation energy is relative to fcc Ca, Cr's fitted energy, bcc Nb and O₂'s fitted energy.", "Its gap is called direct or indirect in the zone of the magnetic cell, which is twice as large as the crystal's primitive cell and folds its bands.", "In our tests on oxides, the gap in r²SCAN with a U missed measured ones by 0.5 eV on average, and was about as often too wide as too narrow.", "r²SCAN+U can choose the wrong magnetic order, or give one to a crystal that really has none."], "values": {"formation_energy_eV_per_atom": -3.047, "energy_above_hull_meV_per_atom": 82, "band_gap_eV": 1.94, "gap_is_direct": false, "least_direct_gap_eV": 2.32, "density_g_per_cm3": 4.52, "volume_Å3_per_atom": 11.79, "magnetic_order": "antiferromagnetic", "kind_of_order_is_decided_in_this_method": true, "net_moment_μB_per_formula_unit": 0.0, "dimensions_of_bonding": 3, "is_polar": false, "nearest_neighbours_Å": {"Cr–O": 1.93, "Nb–O": 1.96, "Ca–O": 2.75}, "neighbours": {"Ca": "12 O at 2.75 Å [CaO₁₂ cuboctahedron]", "Cr": "6 O at 1.93 Å [CrO₆ octahedron]", "Nb": "6 O at 1.96 Å [NbO₆ octahedron]", "O": "1 Cr at 1.93 Å, 1 Nb at 1.96 Å (Cr–O–Nb 180°) and 4 Ca at 2.75 Å"}, "shortest_distances_of_other_pairs_Å": {"Ca–Cr": 3.37, "Ca–Nb": 3.37, "Ca–Ca": 3.89, "Cr–Nb": 3.89}, "lowest_mixture_of_other_formulas": [{"formula": "Ca4Nb2O9", "space_group": "P2_1/c", "share_of_atoms": 0.375, "formation_energy_eV_per_atom": -3.332, "structure_is_from": "the Materials Project"}, {"formula": "CaCr2O4", "space_group": "Pnma", "share_of_atoms": 0.35, "formation_energy_eV_per_atom": -2.708, "structure_is_from": "the Materials Project"}, {"formula": "Ca2Nb2O7", "space_group": "P2_1", "share_of_atoms": 0.275, "formation_energy_eV_per_atom": -3.294, "structure_is_from": "the Materials Project"}], "energy_above_that_mixture_meV_per_atom": 57}, "structure": {"cell": {"a": 7.784}, "sites": [["Ca", "8c", 0.25, 0.25, 0.25], ["Cr", "4a", 0, 0, 0], ["Nb", "4b", 0.5, 0.5, 0.5], ["O", "24e", 0.2486, 0, 0]], "relaxed_in": "r²SCAN+U (U = 1 eV on Cr)", "before_relaxation": {"source": "a calculated one from the Alexandria database", "space_group": "Fm-3m", "cell": {"a": 7.908}, "sites": [["Ca", "8c", 0.25, 0.25, 0.25], ["Cr", "4a", 0, 0, 0], ["Nb", "4b", 0.5, 0.5, 0.5], ["O", "24e", 0.2488, 0, 0]]}}, "notes_on_the_results": {"notes": ["Through its 12 O, Ca shares faces with 6 Ca, 4 Cr and 4 Nb, and corners with 12 Ca. Through its 6 O, Cr shares faces with 8 Ca, and corners with 6 Nb. Through its 6 O, Nb shares faces with 8 Ca, and corners with 6 Cr.", "The crystal lies 82 meV per atom above another structure of this formula, one from our own calculations in space group P2_1/c. That structure has a formation energy of −3.129 eV per atom and 11.5 Å³ per atom, and is listed with 20 atoms in its primitive cell. On its own mesh of k-points, that structure's gap is 2.5 eV in r²SCAN+U (a full calculation may find another magnetic order, and a gap that differs by about 1 eV).", "Occupations of the d shells' natural orbitals, out of 1 for each spin, with U = 1 eV on Cr: Cr, majority 0.97 × 3, 0.30 × 2 and minority 0.25 × 2, 0.11 × 3."]}, "run_times": {"relaxation_and_ground_state": ["The learned potential PET-OMat, first guess at the structure, which DFT may not use (10 atoms): 7 s on 4 vCPUs (AMD EPYC).", "r²SCAN+U single point, 8 runs: from 4 s (10 atoms, 4×4×4 k-mesh, spin-polarised) to 30 s (20 atoms, 150 k-points, spin-polarised) on 4 vCPUs, summing to 1.8 min.", "r²SCAN+U relaxation (10 atoms, 4×4×4 k-mesh, spin-polarised, 5 steps): 5 s on 4 vCPUs (AMD EPYC).", "r²SCAN+U relaxation (20 atoms, 36 k-points, spin-polarised, 5 steps): 11 s on 16 vCPUs (Intel Xeon).", "r²SCAN+U single point with band energies, 2 runs (20 atoms, 150 k-points, spin-polarised): 8 s (bands at 16 k-points) and 21 s (bands at 50 k-points) on 16 vCPUs.", "Together these used 19 vCPU-minutes."]}}